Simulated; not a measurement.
{"title": "Diffusion of Ru through ε-TaN, by Ta vacancies", "series": ["Guests in ε-TaN, on the Ta site", "Ru in conducting nitrides, on a metal's site"], "method": "Plane-wave PAW DFT in our DFT code, in a neutral periodic cell of the ideal crystal, of fixed size, at 0 K, with no zero-point energy or spin–orbit coupling. The learned potential PET-OMat-S 1.0 proposed starting structures, and gives none of the values. r²SCAN relaxed them with quicker settings: a 2×2×2 k-mesh, a smearing of 0.2 eV, coarser grids, larger cores for a host's late metals, and plane waves that fade out around 390 eV. r²SCAN's energies are single points at those structures, on a 5×4×4 mesh (interpolated from a coarser one) with that cutoff at 510 eV and a search for lower electronic and magnetic states, and are extrapolated from a smearing of 0.1 eV to none. PBEsol, RPBE and optB86b-vdW gave single points on the coarse mesh, with spin only where r²SCAN has moments and with those structures stretched to each one's own lattice, and take r²SCAN's correction for the mesh. Tantalum has 13 valence electrons. ", "search": "The potential found 29 forms and tried 132 paths between them. r²SCAN then made 23 relaxations, screened the saddles that could matter by single points, and made 12 climbing-image elastic bands, from bent starts. No saddle's vibrations were calculated. The search allows one vacancy, within 6.1 Å of the guest, and at most one host atom on a wrong site, so it leaves out clusters of vacancies. This is diffusion through the perfect lattice, while in a real film grain boundaries are often much faster.", "definitions": "The migration barrier is the highest saddle of the lowest path found on which the guest can travel without end, over the defect's lowest form. The pair has to travel as a whole, so the vacancy must also get round the guest, or leave it and come back. A binding energy is positive where the two attract. The activation energies are the highest saddle over the lone guest on its site, with and without the cost of making the vacancy, and hold at low temperature while few guests are paired. But where a vacancy costs less than the binding energy, most guests on these sites are paired in equilibrium, so the one with equilibrium vacancies counts from the pair, and equals the migration barrier. Clusters aren't allowed for. A guest that prefers another sort of site has to pay that difference too. A removed host atom goes to a reservoir at either of two limits. Each is where the host meets that pure element (body-centred cubic Ta; N₂ gas) or, if that comes first, where the other element's vacancies cost nothing. Each method has its own limits, which are named as in r²SCAN. These are outer bounds, which ignore antisites, the host's other compounds and any that the guest would form. A relaxation volume is by how much the defect would swell the crystal at a fixed shape (which the bulk modulus also assumes), and directions are on the conventional cell's three axes.", "known_errors": "Against measurements, the main method's activation energies with equilibrium vacancies, taken at a pure element's chemical potential or midway between the two and not at these records' narrower limits, were 51% off on average (2.25 eV, and at worst 101% too high, for Mo in MoSi₂) for 10 cases in TiC, ZrC, NbC, NiAl, MoSi₂, TiSi₂, CoSi₂ and TiN, and 9 were too high. That misses our mark for the values. The other functionals erred alike. The cell's size and the search's limits explain a part. The rest, which wasn't tested, is probably that real samples are off stoichiometry, and diffuse by clusters of defects or along boundaries. So diffusion in a real film may be many decades faster. The barrier wasn't checked apart from the other terms. In tests, a final mesh 1.6 times as dense moved 9 barriers by 0.01 eV on average (0.4% of their size, and 0.03 eV at most), and 21 vacancies' formation energies by 0.03 eV on average (1.4% of their size, and 0.13 eV at most). Cells of twice the size moved 14 barriers by 0.09 eV on average (3.0% of their size, and 0.39 eV at most), and 12 vacancies' formation energies by 0.07 eV on average (2.3% of their size, and 0.29 eV at most). VASP in our DFT code's place moved 7 barriers by 0.01 eV on average (0.3% of their size, and 0.02 eV at most), and 4 vacancies' formation energies by 0.01 eV on average (0.3% of their size, and 0.02 eV at most). The search can miss a lower path or form. Of 53 routes that a test searched again, twice as hard and with other potentials, 4 ended with a saddle or a resting form over 0.1 eV lower, and 2 with one that much higher, by up to 23% of the barrier. Binding energies are less sure in proportion. The denser mesh moved 7 of them by 0.03 eV on average (9% of their size, and 0.06 eV at most), and the larger cells moved 10 by 0.04 eV (10%, and 0.14 eV at most).", "host": {"name": "ε-TaN", "structure": "the hexagonal ε phase", "space_group": "P-62m (189)", "r²SCAN lattice constants, Å": [5.201, 5.201, 2.909], "r²SCAN bulk modulus, GPa": 324, "supercell": "270 sites, at least 14.55 Å from their images", "formation energy, eV per atom": {"r²SCAN": -1.35, "PBEsol": -1.34, "RPBE": -0.98, "optB86b-vdW": -1.34}, "r²SCAN mean Bader charges, e": {"Ta": 1.72, "N": -1.72}, "r²SCAN chemical potentials, in eV from the pure elements'": {"Ta-rich": {"Ta": 0.0, "N": -2.7}, "N-rich": {"Ta": -2.7, "N": 0.0}}}, "values": {"migration barrier, eV": {"r²SCAN": 3.53, "PBEsol": 3.72, "RPBE": 3.2, "optB86b-vdW": 3.52}, "vacancy's formation energy, eV": {"against pure Ta": {"r²SCAN": 2.78, "PBEsol": 2.95, "RPBE": 2.15, "optB86b-vdW": 2.82}, "Ta-rich": {"r²SCAN": 2.78, "PBEsol": 2.95, "RPBE": 2.15, "optB86b-vdW": 2.82}, "N-rich": {"r²SCAN": 0.08, "PBEsol": 0.26, "RPBE": 0.19, "optB86b-vdW": 0.14}}, "activation energy with equilibrium vacancies, eV": {"Ta-rich": {"r²SCAN": 6.31, "PBEsol": 6.57, "RPBE": 5.34, "optB86b-vdW": 6.35}, "N-rich": {"r²SCAN": 3.61, "PBEsol": 3.88, "RPBE": 3.37, "optB86b-vdW": 3.67}}, "binding energy of the lowest pair, eV": {"r²SCAN": 0.0, "PBEsol": 0.09, "RPBE": 0.01, "optB86b-vdW": -0.02}, "activation energy at a fixed concentration of vacancies, eV": {"r²SCAN": 3.52, "PBEsol": 3.63, "RPBE": 3.18, "optB86b-vdW": 3.53}, "the path's highest hop that moves the guest": {"in which": "the guest moves 1.85 Å", "its top over the lowest pair, eV": {"r²SCAN": 1.57, "PBEsol": 1.43, "RPBE": 1.59, "optB86b-vdW": 1.39}}, "directions": "That barrier is for travel along [0 0 1] or any equivalent. A vacancy that goes further than 6.1 Å from the guest wasn't tried, and might open more directions at that barrier.", "migration barrier in all three dimensions (an upper bound), eV": {"r²SCAN": 4.72, "PBEsol": 4.93, "RPBE": 4.42, "optB86b-vdW": 4.68}, "agreement": "r²SCAN, PBEsol, RPBE and optB86b-vdW put the migration barrier from 3.20 to 3.72 eV, a spread of 15% of r²SCAN's value."}, "rates": {"about": "Each is log₁₀ of a rate in s⁻¹, as ν exp(−E/kT) with that functional's energy. ν is 3.6 THz, the frequency in a sine-shaped well of the limiting hop's r²SCAN height, length and mass. That leaves out the entropy and the number of equivalent hops, which can add two or more decades, and an error of 0.1 eV is 0.75 decades at 400 °C.", "one pair's passages over the highest saddle": {"100 °C": {"r²SCAN": -35.1, "PBEsol": -37.7, "RPBE": -30.6, "optB86b-vdW": -34.9}, "400 °C": {"r²SCAN": -13.9, "PBEsol": -15.3, "RPBE": -11.4, "optB86b-vdW": -13.8}, "800 °C": {"r²SCAN": -4.0, "PBEsol": -4.9, "RPBE": -2.5, "optB86b-vdW": -4.0}}}, "the lowest form, in r²SCAN": {"form": "The guest is on a site of Ta, 0.37 Å from its centre. Empty site: Ta (3.5 Å from the guest).", "guest's nearest atoms' distances, Å": {"N": [2.03, 2.05, 2.08], "Ta": [2.55]}, "guest's Bader charge, e": 0.16, "guest's Bader volume, Å³": 16.6, "guest's moment, μB": 0.0, "relaxation volume, Å³": -4.5, "atoms around the guest (x y z from it, Å)": "N -1.02 -1.74 -0.30; N -0.97 1.77 -0.35; N 2.05 -0.01 -0.37; Ta 0.04 0.00 2.55; Ta 0.04 -2.99 0.96; N -3.12 0.02 -0.38; Ta -2.56 -1.49 1.08; Ta -2.56 1.52 1.08; N 1.67 -2.70 -0.34; Ta 0.04 3.01 1.08; N 1.62 2.74 -0.38; Ta 2.64 1.50 1.07; Ta 2.66 -1.49 1.07; N -0.98 -1.76 2.54; N -0.98 1.78 2.55; N 2.08 0.01 2.55; Ta 0.02 -0.01 -3.32; Ta -2.46 -1.51 -1.81; Ta -2.55 1.51 -1.82"}, "the highest saddle, in r²SCAN": {"on a hop in which": "an atom of Ta moves 2.65 Å", "that atom's nearest atoms' distances, Å": {"N": [1.89, 1.91, 1.92]}, "guest's nearest atoms' distances, Å": {"N": [2.02, 2.03, 2.06], "Ta": [2.54]}, "guest's Bader charge, e": 0.05, "guest's Bader volume, Å³": 16.9, "guest's moment, μB": 0.04, "relaxation volume, Å³": 4.1, "atoms around the guest (x y z from it, Å)": "N 1.99 -0.13 -0.34; N -1.29 -1.52 -0.40; N -1.16 1.67 -0.37; Ta -0.10 -0.13 2.54; Ta -0.15 -3.00 -0.14; N 1.48 2.63 -0.38; Ta 2.51 1.38 1.08; Ta -0.11 2.89 1.07; Ta 2.54 -1.62 1.10; N 1.95 -0.11 2.56; N -1.13 1.65 2.54; Ta -2.72 1.42 1.07; Ta -0.15 -0.14 -3.32; Ta -2.72 -1.58 1.08; N -3.32 -0.06 -0.38; N 1.74 -2.84 -0.37; N -1.17 -1.83 2.57; Ta 2.49 1.38 -1.82; Ta -0.12 2.88 -1.82"}, "path": {"about": "Energies here are r²SCAN's with the quicker settings, over form A, which is the lowest with the final ones. These hops can be repeated without end, and each round advances the guest by 2.91 Å along [0 0 1] on average.", "forms": {"A": {"energy, eV": 0.0, "form": "The guest is on a site of Ta, 0.37 Å from its centre. Empty site: Ta (3.5 Å from the guest)."}, "B": {"energy, eV": 0.05, "form": "The guest is on a site of Ta, 0.45 Å from its centre. Empty site: Ta (3.4 Å from the guest)."}, "C": {"energy, eV": 1.15, "form": "The guest lies off the sites, 1.4 Å from the nearest. Empty sites: Ta (1.4 Å from the guest), Ta (1.5 Å from the guest)."}}, "hops": [{"from": "A", "to": "B", "in which": "an atom of Ta moves 3.33 Å", "top, eV": 3.18}, {"from": "B", "to": "C", "in which": "the guest moves 1.85 Å", "top, eV": 1.51}, {"from": "C", "to": "B", "in which": "the guest moves 1.85 Å", "top, eV": 1.51}, {"from": "B", "to": "A", "in which": "an atom of Ta moves 3.33 Å", "top, eV": 3.18}, {"from": "A", "to": "A", "in which": "an atom of Ta moves 2.65 Å", "top, eV": 3.51}]}, "run_times": ["r²SCAN relaxation of the perfect supercell, in our DFT code (270 atoms): 568 s on 16 vCPUs (AMD EPYC).", "r²SCAN single points at the full cutoff, on the fine mesh with a search for lower electronic states, and on the coarse mesh, in our DFT code, 3 runs (269 to 270 atoms): 63 to 91 s each on one H200.", "single points in PBEsol, RPBE, optB86b-vdW, in our DFT code, 3 runs (269 to 270 atoms): 1,193 to 1,600 s each on 8 vCPUs (AMD EPYC, Intel Xeon).", "relaxations of a reference crystal or molecule in each functional, in our DFT code, 8 runs (1 to 6 atoms): 5 to 84 s each on 8 vCPUs (AMD EPYC, Intel Xeon).", "a search for forms and paths with the learned potential PET-OMat-S 1.0, which only proposes structures (269 atoms): 6,044 s on 8 vCPUs (AMD EPYC).", "a stretch of the search for the lowest path, which is many r²SCAN relaxations and elastic bands, in our DFT code, 4 runs (269 atoms): 3,385 to 6,844 s each on 32 vCPUs (AMD EPYC, Intel Xeon).", "a stretch of the search for the lowest path, which is many r²SCAN relaxations and elastic bands, in our DFT code, 8 runs (269 atoms): 2,715 to 16,687 s each on 16 vCPUs (AMD EPYC, Intel Xeon).", "a stretch of the search for the lowest path, which is many r²SCAN relaxations and elastic bands, in our DFT code (269 atoms): 2,134 s on one H100.", "r²SCAN single points at the full cutoff, on the fine mesh with a search for lower electronic states, and on the coarse mesh, in our DFT code, 7 runs (269 atoms): 56 to 202 s each on one H100.", "single points in PBEsol, RPBE, optB86b-vdW, in our DFT code (269 atoms): 235 s on one H100.", "single points in HSE06, in our DFT code (269 atoms): 614 s on one H100.", "a search for single sites' forms with the learned potential PET-OMat-S 1.0, which only proposes structures, 2 runs (269 to 270 atoms): 798 to 2,452 s each on 4 vCPUs (AMD EPYC, Intel Xeon).", "r²SCAN relaxations of one site, in our DFT code (270 atoms): 2,154 s on 16 vCPUs (AMD EPYC).", "r²SCAN relaxations of one site, in our DFT code (269 atoms): 1,953 s on 8 vCPUs (AMD EPYC)."]}